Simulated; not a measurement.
{"material": "amorphous AlN", "defect": "S in place of N", "method": "These results are calculated by density functional theory, in the hybrid HSE06 unless a key names another functional. The film is modelled by 6 periodic cells, with no surface, which were chosen from 12 for a low energy and a wide gap. First the learned potential PET-MAD-S 1.6 quenched them from the melt at about 100 K/ps, with springs to keep hot anions from pairing. r²SCAN then aged each by keeping whichever of over 100 local disturbances lowered it, and r²SCAN+rVV10 relaxed it to zero stress. Plain r²SCAN then relaxed its atoms once more. Each site is a random N atom of a cell. The film only relaxes about the defect, and isn't melted or annealed with it, so an impurity that was there during growth may be bonded otherwise. Our plane-wave PAW DFT code relaxed each charge at fixed volume and spin, first in r²SCAN (500 eV) from distorted starts and from the neighbouring charges' structures, and then in HSE06 (450 eV) from the best of those, at the k-point (¼, ¼, ¼), with Γ too for the band edges. Spin–orbit coupling and zero-point motion are left out. Charged cells have Kumagai and Oba's correction, and vertical levels that of Gake et al., both in our own code, with the film's dielectric constants from perturbation theory in r²SCAN, at Γ in one to three of its cells.", "known_error": "In our tests, mostly on vacancies, H and main-group guests in oxides and nitrides, a site's thermodynamic level in HSE06 moved by 0.05 eV in VASP at the same structures (root mean square), by 0.2 in a cell four times as large, and by 0.2 with 60% more starts, which moved a mean of six sites by 0.1. Most hardly moved, and a few by 1 eV or more. Those starts moved HSE06's vertical levels by 0.4 eV, and formation energies in both HSE06 and r²SCAN by 0.2, apart from two sites in Si₃N₄. Where we compared them, HSE06's gaps of such cells lay from about 1.5 eV under measured ones (SiO₂ and AlN) to about 1 over (Nb₂O₅), so whether a level near an edge is in a real film's gap isn't settled.", "check_against_measurements": "We found no measured level of an identified defect in an amorphous nitride. In HSE06, eleven vertical levels in amorphous oxides were 0.9 eV from measured absorption, photoemission and detrapping energies (root mean square), which misses our bar of 0.6, though an absorption also has the attraction that these leave out. The error in a change was 1.2 eV, against 2.1 for predicting none. HSE06's thermodynamic levels in two silicate glasses failed against redox potentials in melts: under 80% of pairs were in order, and changes were worse than predicting none. A melt compensates each charge and these cells don't, and the errors follow the defect's charge, by about 1 eV for each unit.", "definitions": "A level is the Fermi level at which two relaxed charges are equal in energy, whatever barrier lies between them. A vertical level keeps the atoms of its first charge, and has no attraction between electron and hole. Each method's edges are its own highest filled and lowest empty levels of the same cell with nothing added. They can be tail states, and they and the film's own traps can lie on the miscoordinated atoms that a fast quench leaves. U is the level at which a charge gains an electron less that at which it loses one. It is given only at sites where every carrier is on or beside the defect, so its mean needn't be the difference of the mean levels. A carrier counts as spread if under about half of it lies in a sphere of 15 atoms' volume. So small a cell can't hold a shallow, hydrogen-like state. A state with no unpaired electron is spin-restricted. Each method has its own state of each charge, which is the lowest that it found, except that one with a spread carrier has to be 0.7 eV lower to count, and one with a carrier trapped elsewhere 0.5 eV. Charges that weren't tried can be lower, as the film itself can trap further carriers. A bond is any contact within 0.45 Å of the covalent radii's sum that no third atom bridges at over 80°. Formation energies have the Fermi level at the method's own valence edge, and exchange atoms with orthorhombic S₈ and N₂ molecules. They leave out what the glass itself gained, where undoing the defect shows a gain. An atom's spin or share is that in its Voronoi cell.", "charges_tried": ["+2", "+1", "0", "−1"], "site": "5 of 6", "place_angstrom": [3.46, 7.63, 5.92], "bonds_of_the_N_that_was_there_in_r2scan": "Al at 1.85, Al at 1.88, Al at 1.90, Al at 1.90 Å", "the_host_cells_atoms_by_number_of_bonds_in_r2scan": {"Al": {"3": 2, "4": 50, "5": 2}, "N": {"3": 3, "4": 48, "5": 3}}, "structure_before_relaxing_made_from_the_r2scan_host": {"lattice_angstrom": [[10.479, -0.015, 0.032], [-0.015, 10.631, 0.062], [0.032, 0.062, 10.522]], "positions_angstrom": {"Al1": [3.15, 1.69, 5.89], "Al2": [1.75, 6.84, 5.74], "Al3": [10.29, 4.78, 3.6], "Al4": [6.52, 10.63, 10.24], "Al5": [8.08, 7.09, 2.48], "Al6": [2.25, 2.77, 8.8], "Al7": [0.48, 4.71, 6.62], "Al8": [5.97, 8.87, 3.47], "Al9": [9.98, 8.97, 7.02], "Al10": [8.47, 1.55, 9.95], "Al11": [3.83, 9.45, 5.52], "Al12": [2.97, 8.74, 2.9], "Al13": [4.85, 1.46, 7.86], "Al14": [4.55, 6.6, 1.9], "Al15": [8.0, 0.51, 7.07], "Al16": [7.97, 5.59, 5.41], "Al17": [8.32, 9.63, 1.28], "Al18": [0.63, 9.84, 2.33], "Al19": [9.01, 6.24, 8.34], "Al20": [2.17, 10.35, 8.19], "Al21": [5.87, 0.84, 5.16], "Al22": [10.29, 8.22, 10.36], "Al23": [2.81, 4.69, 3.76], "Al24": [1.4, 5.69, 9.27], "Al25": [7.61, 2.98, 6.95], "Al26": [4.69, 9.55, 8.3], "Al27": [9.5, 5.53, 0.59], "Al28": [3.67, 4.59, 6.86], "Al29": [9.61, 3.19, 1.52], "Al30": [6.46, 1.45, 2.33], "Al31": [1.29, 6.65, 1.68], "Al32": [5.45, 3.51, 4.5], "Al33": [6.77, 8.62, 6.18], "Al34": [7.8, 8.93, 8.92], "Al35": [0.27, 1.67, 6.6], "Al36": [8.44, 10.18, 4.32], "Al37": [1.11, 10.14, 5.19], "Al38": [10.3, 7.6, 4.13], "Al39": [8.29, 2.49, 4.54], "Al40": [2.15, 4.25, 1.29], "Al41": [4.29, 5.2, 9.83], "Al42": [3.2, 1.28, 3.08], "Al43": [3.3, 7.14, 7.7], "Al44": [6.4, 7.1, 0.09], "Al45": [0.46, 1.57, 3.57], "Al46": [6.67, 4.56, 1.71], "Al47": [0.76, 0.87, 0.32], "Al48": [4.6, 3.0, 1.59], "Al49": [9.87, 3.48, 9.01], "Al50": [4.78, 6.69, 4.98], "Al51": [6.12, 6.61, 7.74], "Al52": [3.08, 8.1, 10.41], "Al53": [7.17, 4.3, 9.81], "Al54": [3.65, 0.27, 0.32], "N55": [0.52, 8.19, 5.66], "N56": [8.35, 9.56, 6.15], "N57": [5.46, 4.02, 0.19], "N58": [6.38, 1.46, 6.85], "N59": [1.44, 0.96, 2.08], "N60": [7.03, 8.83, 0.12], "N61": [2.55, 4.32, 9.96], "N62": [4.51, 6.86, 0.05], "N63": [4.45, 1.88, 4.63], "N64": [1.21, 5.18, 4.79], "N65": [0.7, 3.12, 7.72], "N66": [4.61, 1.12, 1.71], "N67": [10.1, 2.3, 10.51], "N68": [1.12, 8.05, 2.85], "N69": [10.17, 9.85, 0.72], "N70": [7.52, 0.82, 0.94], "N71": [9.23, 7.23, 1.07], "N72": [8.23, 4.23, 0.87], "N73": [10.2, 10.42, 3.93], "N74": [2.76, 10.07, 4.18], "N75": [8.03, 3.07, 8.78], "N76": [2.99, 3.21, 2.56], "N77": [7.16, 3.85, 5.32], "N78": [7.3, 1.01, 3.95], "N79": [6.04, 3.28, 2.76], "N80": [4.96, 0.36, 9.4], "N81": [1.91, 5.82, 7.39], "N82": [6.17, 8.52, 7.93], "N83": [3.09, 8.7, 8.66], "N84": [1.46, 1.66, 5.15], "N85": [6.47, 6.35, 1.88], "N86": [8.98, 1.88, 6.21], "N87": [9.02, 6.21, 3.88], "N88": [6.53, 6.78, 5.82], "N89": [3.71, 0.08, 6.93], "N90": [3.1, 9.31, 1.16], "N91": [3.58, 2.82, 7.44], "N92": [2.9, 5.79, 2.19], "N93": [2.22, 0.99, 9.6], "N94": [9.24, 5.37, 6.74], "N95": [5.63, 9.62, 5.1], "N96": [1.43, 7.2, 10.4], "N97": [7.24, 6.08, 9.14], "N98": [9.44, 8.08, 8.59], "N99": [7.76, 8.91, 3.01], "N100": [4.2, 4.88, 5.02], "N101": [8.02, 0.14, 8.86], "N102": [0.66, 10.47, 7.12], "N103": [4.56, 7.74, 3.34], "N104": [0.38, 4.84, 1.72], "N105": [4.53, 5.74, 8.02], "N106": [10.12, 5.24, 9.42], "N107": [9.69, 2.97, 3.39], "S108": [3.46, 7.63, 5.92]}}, "gap_in_hse06_ev": 3.39, "gap_in_r2scan_ev": 2.66, "levels": [{"charges": "+2/+1", "above_valence_edge_in_hse06_ev": 0.25, "below_conduction_edge_in_hse06_ev": 3.14, "above_valence_edge_in_r2scan_ev": -0.27, "notes_on_hse06": ["Here a carrier lies mainly on the film's atoms beyond the defect's first neighbours at charge +2, in a trap that the film has anyway or that the defect made."]}, {"charges": "+1/0", "above_valence_edge_in_hse06_ev": 2.58, "below_conduction_edge_in_hse06_ev": 0.81, "above_valence_edge_in_r2scan_ev": 1.95, "notes_on_hse06": ["Here a carrier lies mainly on the film's atoms beyond the defect's first neighbours at charge 0, in a trap that the film has anyway or that the defect made."]}, {"charges": "0/−1", "above_valence_edge_in_hse06_ev": 2.98, "below_conduction_edge_in_hse06_ev": 0.41, "above_valence_edge_in_r2scan_ev": 2.32, "notes_on_hse06": ["Here a carrier lies mainly on the film's atoms beyond the defect's first neighbours at charge 0 and −1, in a trap that the film has anyway or that the defect made."]}], "states_in_hse06": [{"charge": "+2", "unpaired_electrons": 1, "carriers": "some trapped elsewhere in the film", "lowest_of_the_charges_tried_at_fermi_levels": "below 0.25 eV", "formation_energy_in_r2scan_ev": 1.48, "correction_included_in_hse06_ev": 0.84, "bonds_of_the_added_S": "Al at 2.16, Al at 2.22, Al at 2.23 Å", "atoms_with_most_spin": [{"atom": "N90", "spin": 0.82, "from_the_added_atom_angstrom": 4.8, "bonds": "Al at 1.88, Al at 1.94, Al at 1.94 Å"}], "other_minima": [{"uncorrected_energy_over_this_in_hse06_ev": 0.06, "unpaired_electrons": 1}], "unpaired_electrons_tried_in_either_method": [1], "starts": {"HSE06": 3, "r²SCAN": 11}, "largest_force_ev_per_angstrom": 0.014, "relaxed_positions_of_atoms_that_moved_over_0.15_angstrom": {"Al2": [0.58, 6.28, 6.18], "Al7": [0.9, 3.78, 6.17], "Al11": [3.91, 9.81, 5.46], "Al35": [0.22, 1.44, 6.67], "Al37": [1.09, 9.75, 5.18], "Al43": [3.11, 7.07, 7.76], "Al50": [4.94, 6.62, 4.84], "N55": [0.3, 8.04, 5.64], "N64": [1.13, 5.02, 4.77], "N65": [0.7, 2.88, 7.8], "N74": [2.69, 10.21, 4.18], "N81": [1.88, 5.67, 7.43], "N84": [1.41, 2.12, 5.3], "N94": [9.38, 5.55, 6.67], "N102": [0.73, 10.32, 7.02], "S108": [3.2, 7.71, 5.69]}}, {"charge": "+1", "unpaired_electrons": 0, "lowest_of_the_charges_tried_at_fermi_levels": "above 0.25 eV and below 2.58 eV", "formation_energy_in_r2scan_ev": 1.22, "correction_included_in_hse06_ev": 0.27, "bonds_of_the_added_S": "Al at 2.17, Al at 2.22, Al at 2.22 Å", "unpaired_electrons_tried_in_either_method": [0], "starts": {"HSE06": 3, "r²SCAN": 9}, "largest_force_ev_per_angstrom": 0.023, "relaxed_positions_of_atoms_that_moved_over_0.15_angstrom": {"Al2": [0.59, 6.27, 6.18], "Al7": [0.9, 3.76, 6.16], "Al11": [3.9, 9.8, 5.45], "Al35": [0.22, 1.43, 6.66], "Al37": [1.09, 9.73, 5.15], "Al43": [3.11, 7.08, 7.79], "Al50": [4.93, 6.62, 4.85], "N55": [0.29, 8.03, 5.64], "N64": [1.13, 5.01, 4.77], "N65": [0.69, 2.88, 7.79], "N81": [1.88, 5.67, 7.44], "N84": [1.4, 2.11, 5.29], "N94": [9.38, 5.55, 6.67], "N102": [0.73, 10.31, 7.01], "S108": [3.2, 7.71, 5.73]}}, {"charge": "0", "unpaired_electrons": 1, "carriers": "some trapped elsewhere in the film", "lowest_of_the_charges_tried_at_fermi_levels": "above 2.58 eV and below 2.98 eV", "formation_energy_in_r2scan_ev": 3.17, "bonds_of_the_added_S": "Al at 2.16, Al at 2.23, Al at 2.24 Å", "atoms_with_most_spin": [{"atom": "Al8", "spin": 0.47, "from_the_added_atom_angstrom": 4.0, "bonds": "N at 1.88, N at 1.89, N at 2.00 Å"}, {"atom": "Al30", "spin": 0.1, "from_the_added_atom_angstrom": 6.3, "bonds": "N at 1.86, N at 1.91, N at 1.98, N at 1.98 Å"}], "other_minima": [{"uncorrected_energy_over_this_in_hse06_ev": 0.73, "unpaired_electrons": 1}, {"uncorrected_energy_over_this_in_hse06_ev": 0.87, "unpaired_electrons": 1}], "unpaired_electrons_tried_in_either_method": [1], "starts": {"HSE06": 5, "r²SCAN": 17}, "largest_force_ev_per_angstrom": 0.028, "relaxed_positions_of_atoms_that_moved_over_0.15_angstrom": {"Al2": [0.57, 6.3, 6.11], "Al7": [0.93, 3.8, 6.19], "Al8": [6.01, 9.12, 3.3], "Al11": [3.91, 9.8, 5.43], "Al35": [0.23, 1.44, 6.66], "Al37": [1.1, 9.72, 5.14], "Al38": [10.09, 7.7, 3.95], "Al43": [3.1, 7.08, 7.78], "Al50": [4.96, 6.66, 4.83], "N55": [0.25, 8.04, 5.6], "N64": [1.14, 5.01, 4.77], "N65": [0.7, 2.88, 7.8], "N74": [2.7, 10.21, 4.14], "N81": [1.86, 5.67, 7.42], "N84": [1.41, 2.13, 5.31], "N94": [9.39, 5.55, 6.66], "N99": [7.98, 8.86, 3.1], "N102": [0.74, 10.32, 7.0], "S108": [3.19, 7.72, 5.71]}}, {"charge": "−1", "unpaired_electrons": 2, "carriers": "some trapped elsewhere in the film", "lowest_of_the_charges_tried_at_fermi_levels": "above 2.98 eV", "formation_energy_in_r2scan_ev": 5.49, "correction_included_in_hse06_ev": 0.1, "bonds_of_the_added_S": "Al at 2.16, Al at 2.22, Al at 2.24 Å", "shortest_new_or_shortened_unbridged_contacts_between_the_films_cations": ["Al7–Al28 at 2.61 Å"], "atoms_with_most_spin": [{"atom": "Al8", "spin": 0.46, "from_the_added_atom_angstrom": 4.0, "bonds": "N at 1.87, N at 1.89, N at 1.97 Å"}, {"atom": "Al7", "spin": 0.28, "from_the_added_atom_angstrom": 4.4, "bonds": "N at 1.89, N at 1.92, N at 1.95, Al at 2.61 Å"}, {"atom": "Al28", "spin": 0.23, "from_the_added_atom_angstrom": 3.4, "bonds": "N at 1.86, N at 1.91, N at 1.97, Al at 2.61 Å"}, {"atom": "Al30", "spin": 0.12, "from_the_added_atom_angstrom": 6.2, "bonds": "N at 1.86, N at 1.92, N at 1.96, N at 2.00 Å"}], "other_minima": [{"uncorrected_energy_over_this_in_hse06_ev": 0.09, "unpaired_electrons": 0}, {"uncorrected_energy_over_this_in_hse06_ev": 0.19, "unpaired_electrons": 0}, {"uncorrected_energy_over_this_in_hse06_ev": 0.26, "unpaired_electrons": 2}], "unpaired_electrons_tried_in_either_method": [0, 2], "starts": {"HSE06": 5, "r²SCAN": 32}, "largest_force_ev_per_angstrom": 0.012, "relaxed_positions_of_atoms_that_moved_over_0.15_angstrom": {"Al2": [0.48, 6.27, 6.18], "Al7": [1.33, 3.8, 6.16], "Al8": [6.0, 9.16, 3.29], "Al11": [3.92, 9.79, 5.43], "Al35": [0.26, 1.5, 6.63], "Al37": [1.1, 9.73, 5.15], "Al38": [10.15, 7.64, 3.99], "Al43": [3.06, 7.06, 7.74], "Al50": [4.97, 6.69, 4.78], "N55": [0.25, 8.05, 5.62], "N64": [1.12, 5.05, 4.77], "N65": [0.76, 2.92, 7.77], "N74": [2.71, 10.21, 4.14], "N81": [1.72, 5.83, 7.5], "N84": [1.47, 2.07, 5.27], "N91": [3.73, 2.82, 7.56], "N94": [9.26, 5.66, 6.69], "N99": [7.93, 8.87, 3.08], "N100": [4.34, 4.92, 4.92], "N102": [0.73, 10.34, 7.0], "N103": [4.67, 7.84, 3.25], "S108": [3.19, 7.7, 5.68]}}]}